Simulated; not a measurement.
{"formula": "MgB2", "space_group": "P6/mmm", "property": "the elastic constants, and the bulk, shear and Young's moduli", "method": {"name": "small strains, starting from the crystal as relaxed in r²SCAN+D3", "program": "our DFT code", "run_in": "r²SCAN+D3", "as_run": ["Our DFT code strained the relaxed crystal, in r²SCAN+D3."], "in_general": "The cell is strained slightly along each independent direction, its atoms are relaxed, and the elastic constants are read from the stresses, in the ground state's own method and magnetic order. The moduli are Hill's means for a dense polycrystal at 0 K. They say how a perfect crystal gives at first, and nothing of when it yields or breaks. Our DFT code, VASP or ABINIT gives the forces and stresses, and our own scripts fit the constants to them. Outside our DFT code they also relax the atoms, and they correct VASP's stress for its cutoff."}, "notes": ["Our DFT code strained the relaxed crystal, in r²SCAN+D3."], "structure": {"cell": {"a": 3.055, "c": 3.488}, "sites": [["Mg", "1a", 0, 0, 0], ["B", "2d", "1/3", "2/3", 0.5]], "relaxed_in": "r²SCAN+D3", "starting_structure": "a measured one from the Crystallography Open Database"}, "values": {"bulk_modulus_in_GPa": 157, "shear_modulus_in_GPa": 133, "Young's_modulus_in_GPa": 311}, "notes_on_the_results": {"notes": ["Elastic constants in GPa (atoms relaxed under strains of about 2%, x along a and y in the plane of a and b): C₁₁ = 459, C₁₂ = 52.9, C₁₃ = 35.1, C₃₃ = 287, C₄₄ = 80.4.", "A polycrystal, by Hill's mean: bulk modulus 157 GPa, shear modulus 133 GPa, Young's modulus 311 GPa, Poisson's ratio 0.17."]}, "run_times": {"this_calculation": ["Our DFT code, r²SCAN+D3 relaxation in a fixed cell for the elastic constants, 4 runs (3 atoms, 12,096 k-points): from 7 s (1 step) to 57 s (3 steps) on 16 vCPUs (Intel Xeon), summing to 98 s."]}}